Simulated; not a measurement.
{"formula": "Cs4PbBr6", "space_group": "R-3c", "property": "relaxed structure and ground state", "method": {"name": "B3LYP", "program": "dft", "in_general": "The crystal is relaxed with density functional theory in a plane-wave PAW code, using B3LYP, a hybrid functional that was fitted to molecules, with a fifth of exact exchange, with spin. DFT starts from a learned potential's guess (PET-MAD or PET-OMat) where that lies near the starting structure, and from the starting structure too where the guess goes far. A few collinear magnetic orders are tried wherever a moment survives, and the relaxation keeps the starting symmetry unless such an order lowers it. All this is at 0 K, for perfectly ordered crystals, without zero-point energy, spin–orbit coupling, a Hubbard U or long-range dispersion forces. Here r²SCAN relaxes each crystal first and searches its magnetic orders. B3LYP then relaxes it again on a coarser k-mesh, and its energy is corrected to the usual mesh by the change that r²SCAN shows between the two. In HSE06, where we tested it, that leaves an error of about 2 meV per atom in an insulator, and up to 20 in a metal. Where both functionals give a crystal no moments and a gap of over 0.15 eV, and r²SCAN shows that the coarser mesh displaces its structure, that is corrected in the same way.", "caveats": ["Spin–orbit coupling, which is left out, may narrow this gap. In our tests on 186 insulators with lead, pooled over methods from PBE and r²SCAN to hybrids and G₀W₀, it took 0.3 eV off the gap in the median, and up to 1.4."]}, "values": {"volume_Å3_per_atom": 47.66, "density_g_per_cm3": 3.86, "formation_energy_eV_per_atom": -1.79, "band_gap_eV": 5.19, "least_direct_gap_eV": 5.2, "magnetic_order": "none"}, "structure": {"cell": {"a": 14.299, "c": 17.764}, "sites": [["Cs", "6a", 0, 0, 0.25], ["Cs", "18e", 0.373, 0, 0.25], ["Pb", "6b", 0, 0, 0], ["Br", "36f", 0.0289, 0.1892, 0.399]], "relaxed_in": "B3LYP", "starting_structure": "a measured one from the Crystallography Open Database", "before_relaxation": {"space_group": "R-3c", "cell": {"a": 13.722, "c": 17.299}, "sites": [["Cs", "6a", 0, 0, 0.25], ["Cs", "18e", 0.3751, 0, 0.25], ["Pb", "6b", 0, 0, 0], ["Br", "36f", 0.029, 0.1926, 0.3985]]}}, "measured": ["Measured at an unlisted temperature: a = 13.722 Å and c = 17.299 Å (Chemistry of Materials, 2017; COD 4002857). The relaxed volume is 11.5% larger. In the measured cell, the relaxed fractional coordinates put every atom within 0.05 Å of its measured place."], "notes_on_the_results": {"notes": ["Relaxed Cs₄PbBr₆: space group R-3c, 22 atoms in the primitive cell, 47.66 Å³ per atom, 3.86 g/cm³", "Neighbours: Cs1 has 6 Br at 3.66 Å [distorted CsBr₆ trigonal prism]. Cs2 has 8 Br at 3.83 to 4.01 Å. Pb has 6 Br at 3.10 Å [PbBr₆ octahedron]. Br has 1 Pb at 3.10 Å and 5 Cs at 3.66 to 4.01 Å.", "Formation energy: −1.790 eV per atom, from bcc Cs (space group Im-3m), fcc Pb (space group Fm-3m) and solid Br₂ (space group Cmce).", "Magnetism: no moments.", "r²SCAN had relaxed the crystal to 43.77 Å³ per atom.", "Band gap (B3LYP): 5.19 eV, indirect, from the zone-boundary point k = (0, 0, 1.5) to Γ. The least direct gap is 5.20 eV, at Γ. Spin–orbit coupling, which is left out, may narrow this gap. In our tests on 186 insulators with lead, pooled over methods from PBE and r²SCAN to hybrids and G₀W₀, it took 0.3 eV off the gap in the median, and up to 1.4. On this structure r²SCAN's gap is 4.33 eV, and its least direct gap is 4.34 eV. Here k is in the reciprocal axes of the conventional cell."]}, "run_times": {"this_calculation": ["The learned potential PET-MAD, first guess at the structure, which DFT may not use (22 atoms): 13 s on 4 vCPUs (AMD EPYC).", "r²SCAN single point, 2 runs (22 atoms): 7 s (3×3×3 k-mesh, spin-polarised) and 12 s (54 k-points) on 16 vCPUs.", "r²SCAN single point (22 atoms, 4 k-points): 9 s on 4 vCPUs (Intel Xeon).", "r²SCAN relaxation, 2 runs (22 atoms): 6 s (3×3×3 k-mesh, 4 steps) and 11 s (54 k-points, 2 steps) on 16 vCPUs.", "B3LYP relaxation (22 atoms, 4 k-points, 5 steps): 46 s on 16 vCPUs (Intel Xeon).", "r²SCAN single point with band energies, 2 runs (22 atoms, 3×3×3 k-mesh): 8 s (bands at 6 k-points) and 36 s (bands at 24 k-points) on 16 vCPUs (AMD EPYC).", "B3LYP single point (22 atoms, 2×2×2 k-mesh): 14 s on 32 vCPUs (AMD EPYC).", "Together these used 43 vCPU-minutes."]}}